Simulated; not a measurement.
{"property": "binding of a point defect to a dislocation", "host": "GaSb", "host_structure": "zinc-blende", "dislocation": "90° Shockley partial", "burgers_vector": "1/6⟨112⟩, 2.50 Å long", "line": "⟨110⟩", "glide_plane": "{111}", "core": "Ga core", "form": "glide set, with the double-period reconstruction", "defect": "interstitial Li", "series": ["Interstitials at the 90° Shockley partial (Ga core; double period) in GaSb, by defect", "Interstitial Li at the dislocations of GaSb, by dislocation"], "definition": "The defect's energy in the perfect crystal less that at its best place found at the core, each over the same cell without it, so that a positive value means attraction. The defect is defined by the atoms added and removed, and may take any shape. The main value has the Fermi level at the middle of each method's own gap, and on each side the charge that HSE06 makes stable there, among those found. The cores' own bands keep their filling.", "cell": "A periodic cell of 576 atoms, 17.3 Å long along the line, has two straight dislocations of opposite sign, joined by a ribbon of intrinsic stacking fault. Each lies 21 Å from the nearest other, and the cell was strained to cancel its mean stress, except along the line. The two cores are chemically unlike, and can carry opposite charges, which shifts each one's electrostatic potential. One dislocation takes the defect.", "method": "Plane-wave PAW DFT in our DFT code, at 0 K, with no vibrations or spin–orbit coupling. Every run has a cutoff of 330 eV (the middle of its fade, and below the program's default for many elements), with our DFT code's larger frozen core for Sb, and Gaussian smearing of 0.01 eV. r²SCAN relaxed the structures, at its own lattice. The values in HSE06 and a dielectric-dependent r²SCAN hybrid (6.4% exact exchange, which is 1/ε∞ in r²SCAN) are single points on those. Each supercell's energy follows our DFT code's search for lower electronic states, magnetic ones included. The reference is a perfect supercell of 576 atoms with the same length along the line. Forces are under 0.02 eV/Å, at the k-point (¼, ¼, ¼). Charged cells have Kumagai and Oba's correction, with r²SCAN's static permittivity (a mean of 16.8), and the two cells are aligned by the potential at the atoms farthest from the cores. A charge counts only where our own test finds its carriers bound to the defect, and not spread through the cell or along a core. A carrier that only a hybrid's own relaxation would trap is missed.", "search": "At the core the learned potential PET-MAD made 96 relaxations, from unlike hollows and other places and from random leaps. At each charge of the main search another learned potential relaxed 76 starts. In 48 more in all, the interstitial had changed places with a near atom. DFT relaxed 8 structures: the lowest of those, and at other charges its own lowest and some with a bond opened. The perfect crystal was searched likewise, with 6 in DFT.", "known_errors": "This kind of calculation missed its small check against measurements. In Si, r²SCAN binds neutral O 44% and neutral B 90% more strongly than measured, and neutral Au 53% more weakly, though measurements average over sites. A weaker check of sites, mostly against images of nitride alloys, passed with 9 of 10: in eight cases in GaN, AlN and diamond (four from one experiment) r²SCAN puts the solute on the observed side of the core, as its size alone would, and in GaN it picks the dislocation that gathers more Al, but not the one that gathers more Mg. Binding energies in other hosts, and the charge levels, are unchecked. In 15 repeats, a cell with 1.8 times the atoms changed r²SCAN's binding by 0.025 eV (3%) on average, and by up to 0.08 eV (20%) for a charged dopant in GaAs. In 5, a longer line changed it by 0.016 eV (1%) on average. In 29 random cases, two searches from different seeds, one twice as wide and neither with exchanges of atoms, gave main values within 0.05 eV in 25. For a vacancy and an interstitial in SiC they differed by 0.6 and 0.7 eV (19 and 66%). In 6 cases the energy at some charge differed by over 0.1 eV, so the other charges and the levels are less sure. On 67 bindings in 14 semiconductors, r²SCAN in VASP differed by 0.024 eV (2%) on average, and at most by 0.18 eV (43%), for Cu in InP. That leaves out five in which VASP ended in another spin state, and those in which it gave no value. In 58 tests of r²SCAN, PBEsol and RPBE on small cells, these settings gave forces within 0.5% of those at 600 eV with the default cores.", "doubts": ["A charged defect's binding here includes the electrostatic potential of a charged line, which depends on the distance to the other core, and in a real crystal on its screening.", "Some of these results are doubtful; see the notes after them."], "charge": {"at_the_core": 1, "in_the_perfect_crystal": 1}, "binding_energy_eV": {"r²SCAN": 0.51, "HSE06": 0.52, "dielectric-dependent r²SCAN hybrid": 0.52}, "agreement": "All find attraction. They span 0.01 eV, or 2% of their mean size.", "by_charge": {"+3": {"r²SCAN at the core": "leaves holes in a band", "r²SCAN in the perfect crystal": "leaves holes in a band"}, "+1": {"r²SCAN at the core": "5 Ga + 4 Sb at 2.74–3.41 Å, 0.0 μB", "r²SCAN in the perfect crystal": "4 Ga + 6 Sb at 2.74–3.09 Å, 0.0 μB", "binding_eV": {"r²SCAN": 0.51, "HSE06": 0.52}}, "0": {"r²SCAN at the core": "leaves electrons in a band", "r²SCAN in the perfect crystal": "leaves electrons in a band"}, "−1": {"r²SCAN at the core": "changes the other dislocation's bonds, probably by passing carriers to it", "r²SCAN in the perfect crystal": "leaves electrons in a band"}}, "charge_levels": {"about": "Transitions between the charges that count, in eV above the perfect crystal's valence edge, so with no shallow, hydrogen-like ones. HSE06 has only the charges that r²SCAN makes stable, or nearly so, in or near its gap, at the core or in the crystal. The core's are given only within the window in which the clean core stays neutral, as judged by the clean array's bands and by opening a bond to trap two carriers.", "r²SCAN": {"crystal's_gap": 0.42, "in_the_perfect_crystal": "none found", "window": [0.07, 0.37], "at_the_core": "none found", "binding_eV_with_the_Fermi_level_at_the_window's_ends": [0.51, 0.51]}, "HSE06": {"crystal's_gap": 0.78, "in_the_perfect_crystal": "none found", "window": [0.1, 0.68], "at_the_core": "none found", "binding_eV_with_the_Fermi_level_at_the_window's_ends": [0.52, 0.52]}}, "by_place": {"about": "r²SCAN's binding at each unlike place that it relaxed, with the charge +1 there and in the perfect crystal.", "columns": ["x from the core's middle (Å)", "y", "the clean site's volume (% over the crystal's)", "nearest atoms", "binding (eV)"], "rows": [[1.5, 0.4, -0.2, "5 Ga + 4 Sb at 2.74–3.41 Å", 0.51], [-1.5, 0.4, -0.1, "4 Ga + 4 Sb at 2.73–3.26 Å", 0.5], [1.5, -1.1, 1.4, "4 Sb + 6 Ga at 2.84–3.53 Å", 0.39]]}, "structures_in_r²SCAN": {"about": "Of the main states. Atoms are given in Å from the guest, with z along the line, and at the core y normal to {111}. The crystal's nearest neighbours are 2.66 Å apart. An interstitial's clean site is the six nearest atoms of the clean cell. A Löwdin charge depends on its basis, and suits only a comparison of the two places.", "clean_core": {"period_ang": 8.67, "in_8.67_ang_of_line": {"rings_of_3_4_5_or_7_atoms": {"5": 4, "7": 8}, "atoms_without_their_four_usual_neighbours": {"Ga bonded to 1 Ga and 3 Sb": 4}}, "shortest_and_longest_bonds_ang": {"Ga–Sb": [2.61, 2.79], "Ga–Ga": [2.49, 2.5]}, "least_and_greatest_bond_angle_deg": [91, 135]}, "at_the_core": {"ang_from_the_core's_middle": 1.6, "side": "level with its middle", "clean_site's_Voronoi_volume_percent_over_the_crystal's": -0.2, "electron's_potential_energy_at_the_clean_site_over_the_far_atoms'_eV": 0.39, "nearest_atoms": "5 Ga + 4 Sb at 2.74–3.41 Å", "host_atoms_that_moved_over_0.3_bonds": 0, "Lowdin_charge_e": 0.75, "moment_added_to_the_cell_muB": 0.0, "charge_correction_eV": 0.04, "atoms": ["Li 0.00 0.00 0.00", "Ga -2.45 -0.12 -1.21", "Ga 1.62 -0.09 2.26", "Sb -1.61 2.39 -0.47", "Sb 2.73 -1.14 -0.08", "Sb -2.35 -1.20 1.36", "Ga 1.79 -0.34 -2.45", "Sb -0.73 -1.15 -2.95", "Ga -0.74 -0.11 3.18", "Ga 0.91 3.26 -0.38", "Sb 2.13 2.48 1.84", "Sb 2.04 2.34 -2.56", "Ga -1.69 -3.80 1.72", "Ga 2.41 -3.80 -0.27", "Ga -2.72 3.33 1.74", "Sb -0.19 -4.64 -0.35", "Ga -1.33 -3.76 -2.60", "Sb -1.52 2.38 3.86"]}, "in_the_perfect_crystal": {"nearest_atoms": "4 Ga + 6 Sb at 2.74–3.09 Å", "host_atoms_that_moved_over_0.3_bonds": 0, "Lowdin_charge_e": 0.75, "moment_added_to_the_cell_muB": 0.0, "charge_correction_eV": 0.04, "atoms": ["Li 0.00 0.00 0.00", "Ga -2.58 -0.92 -0.01", "Ga 1.30 -0.92 2.23", "Ga 0.01 2.75 -0.01", "Ga 1.30 -0.92 -2.25", "Sb -1.25 -1.78 2.17", "Sb -2.51 1.78 -0.01", "Sb 1.27 1.78 2.17", "Sb -1.25 -1.78 -2.19", "Sb 1.27 1.78 -2.19", "Sb 2.52 -1.78 -0.01"]}}, "notes_on_the_results": {"doubts": ["Our DFT code warned of gap_may_close in HSE06 and the dielectric-dependent r²SCAN hybrid."]}, "run_times": ["r²SCAN relaxation of the host alone in the dipole's cell, with a search for lower electronic states, in our DFT code (576 atoms): 64 s on one H100.", "a search of a defect's sites and shapes, with the learned potential PET-MAD, 2 runs (576 atoms): 221 to 620 s each on 16 vCPUs (AMD EPYC, Intel Xeon).", "r²SCAN relaxation of the defect in the dipole's cell, with a search for lower electronic states, in our DFT code, 8 runs (577 atoms): 62 to 97 s each on one H100.", "relaxations with a learned potential, and not DFT, 10 runs (577 atoms): 3 to 12 s each on one shared H100.", "HSE06 single point of the defect in the dipole's cell, with a search for lower electronic states, in our DFT code (577 atoms): 145 s on one H100.", "HSE06 single point of the host alone in the dipole's cell, with a search for lower electronic states, in our DFT code (576 atoms): 132 s on one H100.", "r²SCAN relaxation of carriers that the clean core traps, in the dipole's cell, with a search for lower electronic states, in our DFT code, 2 runs (576 atoms): 65 to 146 s each on one H100.", "HSE06 single point of carriers that the clean core traps, in the dipole's cell, with a search for lower electronic states, in our DFT code (576 atoms): 147 s on one H100.", "dielectric-dependent r²SCAN hybrid single point of the defect in the dipole's cell, with a search for lower electronic states, in our DFT code (577 atoms): 172 s on one H100.", "dielectric-dependent r²SCAN hybrid single point of the host alone in the dipole's cell, with a search for lower electronic states, in our DFT code (576 atoms): 180 s on one H100.", "r²SCAN relaxation of the host alone in the perfect supercell, with a search for lower electronic states, in our DFT code (576 atoms): 57 s on one H100.", "r²SCAN relaxation of the defect in the perfect supercell, with a search for lower electronic states, in our DFT code, 6 runs (577 atoms): 59 to 136 s each on one H100.", "HSE06 single point of the defect in the perfect supercell, with a search for lower electronic states, in our DFT code (577 atoms): 143 s on one H100.", "HSE06 single point of the host alone in the perfect supercell, with a search for lower electronic states, in our DFT code (576 atoms): 136 s on one H100.", "dielectric-dependent r²SCAN hybrid single point of the defect in the perfect supercell, with a search for lower electronic states, in our DFT code (577 atoms): 158 s on one H100.", "dielectric-dependent r²SCAN hybrid single point of the host alone in the perfect supercell, with a search for lower electronic states, in our DFT code (576 atoms): 161 s on one H100."]}